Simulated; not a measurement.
{"formula": "BaCu2Zn3", "space_group": "Cmcm", "property": "optical response and colour of a metal", "method": {"name": "r²SCAN", "program": "dft", "known_error": "In our tests on 21 metals, its reflectance near 633 nm missed the measured one by 4 percentage points in the median, but by 19 to 28 in copper, TiN and AuAl₂, and in an earlier test by 38 in VN."}, "notes": ["The spectrum is that of independent particles, without local fields or spin–orbit coupling. The free electrons' damping isn't calculated, but taken as 0.1 eV. The transitions between bands are smeared by 0.1 eV, and their lifetimes, which would smooth peaks and dips, are left out.", "A reflectance is a flat surface's at normal incidence, and the colour is that of its mirror reflection in daylight. They and ε are means over polarisations. The film is free-standing and has that mean ε, and the sunlight is AM1.5G. The sphere is far smaller than the wavelength, and a value for a range is a mean over photon energy.", "r²SCAN puts the filled d bands of Cu too high, so any transitions from them begin too low, in a true metal by some tenths of an eV.", "The lowest plasmon is taken as the first energy at which ε₁ rises through zero with an ε₂ under 2, or under 5 if that zero is sharp. The strongest peak of energy loss can lie far higher. Over 8 eV ε₁ often grazes zero, so the plasmon can be many eV wide, and another zero could have counted. Its energy hasn't been tested against measurement."], "values": {"unscreened_plasma_energy_of_free_electrons_eV": 3.95, "least_unscreened_plasma_energy_over_polarisations_eV": 3.6, "polarisation_of_plasmon_and_onset": "along c", "lowest_plasmon_eV": 10.54, "interband_onset_eV": null, "reflectance_percent": {"450 nm": 51, "550 nm": 63, "633 nm": 66, "650 nm": 67}, "permittivity_at_633_nm": {"ε1": -10, "ε2": 14}, "interband_ε2": {"0.5 eV": 106, "0.75 eV": 80, "1 eV": 41, "1.25 eV": 26, "1.5 eV": 19, "2 eV": 13, "3 eV": 9.1, "5 eV": 4.1}, "plasmonic_quality_−ε1/ε2_at_633_nm": 0.74, "colour_CIELAB": {"L*": 83, "a*": 1, "b*": 10, "C*": 10}, "sunlight_absorbed_by_an_opaque_piece_percent": 32, "daylight_through_a_10_nm_film_percent": 35, "width_of_hyperbolic_range_eV": 0.0, "absorption_of_a_small_sphere_in_water_um2_per_um3": {"400 to 700 nm": 24, "700 to 1350 nm": 4.3}, "mean_interband_ε2_from_800_to_2500_nm": 51}, "structure": {"cell": {"a": 10.556, "b": 8.101, "c": 5.191}, "sites": [["Ba", "4c", 0, 0.1586, 0.25], ["Cu", "8e", 0.2995, 0, 0], ["Zn", "4c", 0, 0.5738, 0.25], ["Zn", "8g", 0.1994, 0.7696, 0.25]], "relaxed_in": "r²SCAN", "starting_structure": "a calculated one from the Alexandria database"}, "ground_state": {"method": "r²SCAN", "program": "dft", "energy_above_hull_meV_per_atom": 0, "magnetic_order": "none"}, "notes_on_the_results": {"notes": ["The free electrons' plasma energy is 3.95 eV (3.6 along a, 4.0 along b and 4.2 along c). The plasmon is given for light polarised along c, where the crystal conducts best. With the transitions between bands, the lowest plasmon lies at 10.54 eV, where that polarisation's ε₁ rises through zero and ε₂, with the free electrons' part, is 1.0.", "For light polarised along c, the ε₂ of the transitions between bands is already over 1 at 0.3 eV, the lowest energy that is looked at, so no onset is given. A clear window, in which it stays under 1 just above the plasmon, is looked for only where the plasmon lies under 5 eV.", "At 633 nm, depending on the polarisation, it reflects 64% along a, 66% along b and 69% along c, a contrast of 5 points.", "The absorption of a small sphere of it in water has no strong, clear peak between 0.5 and 5 eV, but rises to 128 μm² per μm³ by 5 eV. The sphere's plasmon needs ε₁ near −3.5 and a small ε₂."]}, "run_times": {"this_property": ["r²SCAN single point with independent-particle optics (12 atoms, 288 k-points, 144-point k-mesh for the optics, 161 bands, k·p interpolation between the k-points): 2.8 min on 4 vCPUs (AMD EPYC)."]}}